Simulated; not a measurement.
{"formula": "Li2Sr6Cr2ON8", "space_group": "P-1", "property": "relaxed structure and formation energy", "method": {"name": "r²SCAN", "program": "dft", "known_error": "On compounds other than oxides and halides in our tests, it missed measured formation enthalpies by 0.06 eV per atom and volumes by 1.6% on average. Its competing phases and elements may have used any of our builds. Put on one zero, their energies agreed within 0.13 meV per atom in nine of ten, but about one magnetic run in fifty ended in another state."}, "notes": ["A learned potential took the relaxation's first steps, and DFT finished it. No distortion of lower symmetry was looked for, except any that an order of spins or orbitals brings, so the crystal may be unstable against one.", "The hull is built from a list of measured and predicted phases of these elements, in the same method. Most of those were relaxed by a learned potential and then loosely by DFT, which in a few left the potential's cell as it was.", "In our tests the cohesive energies of 22 transition metals missed by 0.4 eV per atom on average, and a compound carries its elements' errors in proportion.", "A label such as Sr1 counts that element's sites, in the structure's order.", "Our list of phases has no other structure of this formula, so none was compared.", "The gap in r²SCAN is typically 20 to 30% too narrow, by our tests."], "structure": {"cell": {"a": 6.146, "b": 6.823, "c": 7.523, "alpha": 82.3, "beta": 75.16, "gamma": 70.02}, "sites": [["Li", "2i", 0.2746, 0.9906, 0.0912], ["Sr", "2i", 0.2008, 0.6886, 0.4665], ["Sr", "2i", 0.206, 0.6357, 0.929], ["Sr", "2i", 0.299, 0.1197, 0.6986], ["Cr", "2i", 0.2878, 0.2875, 0.2505], ["O", "1a", 0, 0, 0], ["N", "2i", 0.0348, 0.5096, 0.2656], ["N", "2i", 0.214, 0.0696, 0.3562], ["N", "2i", 0.4217, 0.2444, 0.0208], ["N", "2i", 0.4859, 0.3191, 0.3647]], "relaxed_in": "r²SCAN", "before_relaxation": {"source": "a measured one from the Crystallography Open Database", "space_group": "P-1", "cell": {"a": 6.159, "b": 6.825, "c": 7.543, "alpha": 82.3, "beta": 75.2, "gamma": 70.13}, "sites": [["Li", "2i", 0.273, 0.9891, 0.0915], ["Sr", "2i", 0.1998, 0.6878, 0.4664], ["Sr", "2i", 0.2062, 0.6347, 0.9286], ["Sr", "2i", 0.3007, 0.1206, 0.6979], ["Cr", "2i", 0.2875, 0.2883, 0.2498], ["O", "1a", 0, 0, 0], ["N", "2i", 0.0333, 0.5121, 0.2647], ["N", "2i", 0.2142, 0.0693, 0.3571], ["N", "2i", 0.423, 0.2456, 0.0183], ["N", "2i", 0.4866, 0.3194, 0.3655]]}}, "values": {"formation_energy_eV_per_atom": -1.24, "energy_above_hull_meV_per_atom": 0, "cohesive_energy_eV_per_atom": 4.51, "band_gap_eV": 2.01, "gap_is_direct": false, "least_direct_gap_eV": 2.04, "density_g_per_cm3": 4.48, "volume_Å3_per_atom": 15.06, "magnetic_order": "none", "dimensions_of_bonding": 3, "is_polar": false, "nearest_neighbours_Å": {"Cr–N": 1.73, "Li–O": 1.96, "Sr–O": 2.43, "Sr–N": 2.55}, "neighbours": {"Li": "1 O at 1.96 Å and 3 N (1 at 2.04, 1 at 2.07 and 1 at 2.16 Å) [LiON₃, with angles of 85 to 121°]", "Sr1": "6 N at 2.55 to 2.66 Å", "Sr2": "1 O at 2.43 Å and 5 N (1 at 2.58, 2 at 2.63 and 2 at 2.80 Å)", "Sr3": "6 N at 2.65 to 3.02 Å, 1 O at 2.75 Å and 1 Li at 2.95 Å [1 more N at 3.33 Å]", "Cr": "4 N (2 at 1.73, 1 at 1.74 and 1 at 1.75 Å) [CrN₄ tetrahedron]", "O": "2 Li at 1.96 Å (180° apart) and 4 Sr (2 at 2.43 and 2 at 2.75 Å)", "N1 and N4": "1 Cr at 1.74 to 1.75 Å and 5 Sr at 2.55 to 2.88 Å", "N2": "1 Cr at 1.73 Å, 1 Li at 2.04 Å and 4 Sr (2 at 2.64, 1 at 2.77 and 1 at 2.84 Å)", "N3": "1 Cr at 1.73 Å, 2 Li at 2.07 and 2.16 Å and 3 Sr (1 at 2.63, 1 at 2.80 and 1 at 3.02 Å)"}, "shortest_distances_of_other_pairs_Å": {"Li–Cr": 2.52, "Li–Li": 2.8, "Sr–Cr": 3.12, "Sr–Sr": 3.39}, "lowest_mixture_of_other_formulas": [{"formula": "Sr3CrN4", "space_group": "Pbca", "share_of_atoms": 0.722, "formation_energy_eV_per_atom": -1.084, "structure_is_from": "the Materials Project"}, {"formula": "Li14Cr2ON8", "space_group": "P-3", "share_of_atoms": 0.188, "formation_energy_eV_per_atom": -0.957, "structure_is_from": "the Materials Project"}, {"formula": "SrO", "space_group": "Fm-3m", "share_of_atoms": 0.09, "formation_energy_eV_per_atom": -2.976, "structure_is_from": "the Materials Project"}], "energy_above_that_mixture_meV_per_atom": -9}, "measured": ["Measured at an unlisted temperature: a = 6.159 Å, b = 6.825 Å, c = 7.543 Å, α = 82.30°, β = 75.20° and γ = 70.13° (Hochrein and Kniep, Zeitschrift für anorganische und allgemeine Chemie 628, 1, 2002; COD 1535416). The relaxed volume is 0.6% smaller. In the measured cell, the relaxed fractional coordinates put every atom within 0.02 Å of its measured place.", "Measured: volume 15.15 Å³/atom (diffraction)."], "notes_on_the_results": {"notes": ["Through its 1 O and 3 N, Li shares edges with 1 Li, 3 Sr and 1 Cr, and corners with 1 Li (Li–O–Li 180°), 8 Sr and 1 Cr. Through its 6 N, Sr1 shares edges with 8 Sr and 2 Cr, and corners with 2 Li, 6 Sr (Sr–N–Sr 102 to 172°) and 2 Cr. Through its 1 O and 5 N, Sr2 shares edges with 1 Li, 6 Sr and 2 Cr, and corners with 4 Li, 7 Sr (Sr–N/O–Sr 102 to 180°) and 1 Cr. Through its 1 O and 6 N, Sr3 shares a face with 1 Sr, edges with 2 Li, 7 Sr and 2 Cr, and corners with 2 Li, 5 Sr and 2 Cr. Through its 4 N, Cr shares edges with 1 Li and 6 Sr, and corners with 1 Li and 5 Sr.", "The formation energy is relative to bcc Li, fcc Sr (ferromagnetic in r²SCAN, unlike the real metal; the moments lower that metal by about 8 meV per Sr atom), antiferromagnetic bcc Cr, O₂ molecules and N₂ molecules.", "The relaxed crystal is itself among the listed phases, one from the Materials Project, and the Materials Project or the COD lists a sample in its space group.", "No moments survive from a start with parallel spins.", "The band gap is indirect, from the zone-boundary point k = (0.5, 0.5, 0) to a point near k = (0.35, 0.41, −0.02). At their nearest, the two edges' k-points lie 0.16 Å⁻¹ apart. The least direct gap lies at a point near k = (0.4, 0.41, 0.03). Here k is in the reciprocal axes of the conventional cell."]}, "run_times": {"relaxation_and_ground_state": ["r²SCAN single point, 2 runs (19 atoms): 10 s (36 k-points, spin-polarised) and 13 s (144 k-points) on 16 vCPUs (AMD EPYC).", "r²SCAN relaxation (19 atoms, 36 k-points, 6 steps): 13 s on 16 vCPUs (AMD EPYC).", "r²SCAN single point with band energies, 3 runs (19 atoms, 36 k-points): from 7 s (bands at 45 k-points) to 12 s (bands at 67 k-points) on 16 vCPUs (AMD EPYC), summing to 31 s.", "Together these used 18 vCPU-minutes."]}}